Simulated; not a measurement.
{"formula": "C10H9BrN4OS", "space_group": "P-1", "property": "band gap", "method": {"name": "HSE06, without phonons or spin–orbit coupling, but for the values that name the coupling", "program": "dft", "known_error": ""}, "notes": ["HSE06's band edges were sought on its k-mesh, at points where the ground state's bands lie at or near their edges, and where its own levels pointed to a narrower gap. So a place that symmetry doesn't fix is usually taken from those bands, and is only rough.", "Coordinates of k are in the reciprocal axes of the conventional cell."], "structure": {"cell": {"a": 6.732, "b": 6.957, "c": 12.339, "alpha": 82.98, "beta": 87.71, "gamma": 82.46}, "sites": [["C", "2i", 0.0614, 0.2292, 0.4798], ["C", "2i", 0.0857, 0.2449, 0.7506], ["C", "2i", 0.1628, 0.1595, 0.8543], ["C", "2i", 0.1937, 0.2847, 0.9322], ["C", "2i", 0.1969, 0.9543, 0.8828], ["C", "2i", 0.2221, 0.6758, 0.4291], ["C", "2i", 0.2531, 0.2058, 0.0352], ["C", "2i", 0.2561, 0.88, 0.9884], ["C", "2i", 0.2704, 0.1433, 0.4624], ["C", "2i", 0.2829, 0.004, 0.0641], ["H", "2i", 0.0489, 0.4034, 0.7362], ["H", "2i", 0.1214, 0.8971, 0.744], ["H", "2i", 0.1678, 0.4414, 0.9092], ["H", "2i", 0.2802, 0.7234, 0.0099], ["H", "2i", 0.3021, 0.1383, 0.3756], ["H", "2i", 0.2969, -0.0029, 0.5069], ["H", "2i", 0.3285, 0.9436, 0.1459], ["H", "2i", 0.3571, 0.5515, 0.5787], ["H", "2i", 0.373, 0.2299, 0.4954], ["O", "2i", 0.1711, 0.8263, 0.8139], ["N", "2i", 0.0277, 0.7658, 0.4182], ["N", "2i", 0.0587, 0.135, 0.676], ["N", "2i", 0.0632, 0.6851, 0.5949], ["N", "2i", 0.2351, 0.6287, 0.538], ["S", "2i", 0.3987, 0.6447, 0.331], ["Br", "2i", 0.2993, 0.3687, 0.1422]], "relaxed_in": "r²SCAN+rVV10", "starting_structure": "a measured one from the Crystallography Open Database"}, "values": {"band_gap_eV": 3.19, "gap_type": "indirect", "valence_top_at": "Γ", "conduction_bottom_at": "zone-boundary point k = (0.5, 0, 0.5)", "least_direct_gap_eV": 3.27, "least_direct_gap_at": "near k = (−0.24, 0.17, 0.29)", "band_gap_with_spin_orbit_eV": 3.19}, "ground_state": {"method": "r²SCAN+rVV10", "program": "dft", "energy_above_hull_meV_per_atom": 306, "band_gap_eV": 2.44, "magnetic_order": "none"}, "notes_on_the_results": {"notes": ["Spin–orbit coupling doesn't change the gap in r²SCAN on this structure, and so is taken not to change HSE06's.", "The remaining notes are on the crystal's structure and ground state.", "Its volume ends 5% smaller than in the measured structure from which it began. The calculation leaves out thermal and zero-point expansion."]}, "run_times": {"this_property": ["HSE06 single point with band energies (52 atoms, 18 k-points, bands at 7 k-points): 41 s on 32 vCPUs (Intel Xeon).", "r²SCAN single point, 2 runs (52 atoms): 8 s (18 k-points) and 17 s (90 k-points) on 16 vCPUs (AMD EPYC).", "r²SCAN single point with band energies, 3 runs (52 atoms, 18 k-points): from 9 s (bands at 15 k-points) to 21 s (bands at 88 k-points) on 16 vCPUs (AMD EPYC), summing to 47 s.", "r²SCAN+SOC single point with band energies (52 atoms, 18 k-points, with a search for the band edges over many further k-points): 19 s on 16 vCPUs (AMD EPYC).", "Together these used 46 vCPU-minutes.", "Of these, the runs added for a study of the band edges with spin–orbit coupling (methods run: r²SCAN, r²SCAN+SOC) used 24 vCPU-minutes.", "A calculation may also rest on runs that weren't added for it."]}}